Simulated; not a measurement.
{"formula": "YPtSn", "space_group": "P-62m", "property": "electron–phonon coupling and superconductivity", "method": {"name": "Harmonic phonons and their coupling to the electrons by linear response in PBEsol, with spin–orbit coupling, and then the isotropic Eliashberg equations, with an assumed μ* of 0.13, the conventional value (arXiv:cond-mat/9604124), which we take at the phonons' root mean square energy", "program": "dft", "known_error": "In our tests on 11 heavy superconductors it gave 0.4 to 3.4 times the measured transition temperatures, and typically 0.8 times."}, "notes": ["The mesh of phonons stands for a supercell 12 Å wide. The electrons' smearing of 0.4 eV, with which the phonons were calculated, can hide a weak charge-density wave. For the sums over the Fermi surface, the phonons and their coupling were interpolated onto a much denser mesh.", "With an eighth of the points on the mesh for the Fermi surface, λ comes out within 1%. The full mesh's density of states is within 3% of the converged one. The phonons' own mesh wasn't refined. At q = (0, 0, 0.5) and q = (0.5, 0, 0.5) in the reciprocal axes of the cell that is given, where a distortion would double the primitive cell, the phonons are merely interpolated, so an instability there could be missed.", "A transition temperature of zero means that none was found down to 0.1 K.", "It's in PBEsol since we don't run r²SCAN's linear response with spin–orbit coupling."], "caution": "Some of these results are doubtful; see the notes after them.", "values": {"electron_phonon_coupling_lambda": 0.2, "lambda_by_the_element_that_moves": {"Y": 0.05, "Pt": 0.11, "Sn": 0.05}, "three_lowest_branches_share_of_lambda_percent": 39, "most_strongly_coupled_share_of_the_zone_that_gives_half_of_lambda_percent": 34, "superconducting_temperature_K": 0.0, "superconducting_temperature_at_other_mu_star_K": {"0.10": 0, "0.16": 0}, "superconducting_temperature_anisotropic_K": 0.0, "sommerfeld_coefficient_with_phonon_enhancement_mJ_per_K2_per_mol_of_formula_units": 2.6, "states_of_both_spins_at_fermi_level_per_eV_per_atom": 0.31, "plasma_energy_eV": 2.8, "root_mean_square_fermi_speed_1e6_m_per_s": 0.45, "coupling_weighted_logarithmic_mean_phonon_energy_meV": 10, "coupling_weighted_root_mean_square_phonon_energy_meV": 13, "lambda_times_mean_square_phonon_energy_meV2": 34, "phonon_energy_below_which_half_of_lambda_lies_meV": 10, "highest_phonon_energy_meV": 25}, "structure": {"cell": {"a": 7.483, "c": 4.017}, "sites": [["Y", "3f", 0.4052, 0, 0], ["Pt", "1a", 0, 0, 0], ["Pt", "2d", "1/3", "2/3", 0.5], ["Sn", "3g", 0.7413, 0, 0.5]], "relaxed_in": "r²SCAN", "starting_structure": "a calculated one from the Open Quantum Materials Database"}, "ground_state": {"method": "r²SCAN", "program": "dft", "energy_above_hull_meV_per_atom": 0, "magnetic_order": "none"}, "notes_on_the_results": {"notes": ["The values aren't for the structure given, but for the one to which it relaxes again in PBEsol without spin–orbit coupling, where its volume is 2.5% smaller."]}, "run_times": {"this_property": ["PBEsol single point, 2 runs (9 atoms): 7 s (54 k-points) and 16 s (637 k-points) on 4 vCPUs (AMD EPYC).", "PBEsol relaxation (9 atoms, 225 k-points, 5 steps): 18 s on 4 vCPUs (AMD EPYC).", "PBEsol+SOC DFPT electron–phonon coupling with its ground state, Boltzmann resistivity and Eliashberg equations (9 atoms, 324 k-points, 12-point q-mesh, 6,144-point fine k- and q-mesh): 28 min on 60 vCPUs (Intel Xeon).", "Together these used 28 vCPU-hours."]}}